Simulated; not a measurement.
{"formula": "In4Sb3As", "space_group": "P-43m", "property": "dilute substitutional solute", "of": {"solute": "Mn"}, "method": {"name": "r²SCAN+rVV10 supercell, relaxed in a fixed cell and corrected for its strain", "program": "dft", "known_error": "In pure non-magnetic metals, plain r²SCAN missed 22 measured heats of solution by 0.13 eV on average and up to 0.5, 32 changes of volume by 0.6 Å³ and up to 3.8, with transition metals' the worst, and 18 bindings with a vacancy by 0.07 eV and up to 0.2, and all three heats at saturation were 0.3 to 0.7 eV too high; no compound was checked."}, "notes": ["One atom of Mn took the place of one of In or As or Sb in a supercell of 48 atoms that repeats every 11.1 Å, and the atoms were relaxed in the fixed cell. Each of three unlike sites was calculated.", "No site between the atoms was calculated. Each relaxation kept its starting symmetry, so a lower form with less would have been missed. Zero-point motion and the entropy of vibrations are left out.", "The values leave out spin–orbit coupling."], "caution": "Some of these results are doubtful; see the notes after them.", "structure": {"cell": {"a": 6.413}, "sites": [["In", "4e", 0.2413, 0.2413, 0.2413], ["Sb", "3c", 0, 0.5, 0.5], ["As", "1a", 0, 0, 0]], "relaxed_in": "r²SCAN+rVV10", "starting_structure": "an ordered model of a disordered alloy, made by putting other elements into a structure from the Materials Project or the Crystallography Open Database and relaxing it with the learned potential PET-OMat"}, "values": {"replaces": "In", "heat_of_solution_from_its_element_eV": 0.3, "chemical_potential_of_the_replaced_atom_for_that_heat_from_its_element_eV": -0.4, "heat_of_solution_at_saturation_eV": 0.9, "change_of_volume_Å3_per_solute_atom": -11.5, "solute_moment_μB": 4.1}, "ground_state": {"method": "r²SCAN+rVV10", "program": "dft", "energy_above_hull_meV_per_atom": 15, "magnetic_order": "none"}, "notes_on_the_results": {"notes": ["Its heat of solution on In is 0.30 eV, counted from antiferromagnetic δ-Mn (space group Im-3m, lower in r²SCAN+rVV10 than its usual form). That is for the growth of the host that favours the solute most, with a chemical potential, counted from the element at 0 K, of −0.40 eV for In, in equilibrium with elemental Sb and solid InAs from the Materials Project. It would be 2.38 eV on As and 2.49 eV on Sb, in the growth that favours each. So those differences aren't site preferences. In a growth in which the host is poorest in In, the Mn prefers the site of In to that of As by 2.49 eV. In a growth in which the host is poorest in As, the Mn prefers the site of In to that of As by 1.68 eV. In a growth in which the host is poorest in Sb, the Mn prefers the site of In to that of As by 1.68 eV. At saturation the heat on In is 0.90 eV, with chemical potentials, counted from the elements at 0 K, of −0.20 eV for Mn and 0.00 eV for In, in equilibrium with solid InSb from the Materials Project and solid MnAs from the Materials Project. The higher that is, the less dissolves.", "Relaxing moves the nearest atoms: 1 As by 0.05 Å inwards; 3 Sb by 0.14 Å inwards on average. By the cell's stress and the host's bulk modulus, each atom of Mn would shrink the crystal by 11.5 Å³, or 35% of a mean atom's volume. The Mn has a moment of 4.12 μB. A real solute's may fluctuate or be screened, which this calculation can't show, and its size and heat depend on it. The cell has a net moment of 4.28 μB, along the solute's.", "Only the neutral solute was calculated. The host's bands only touch or overlap slightly, so the real crystal may have a gap, and a charged solute may then cost less.", "The remaining notes are on the crystal's structure and ground state.", "The ground state's bands, in r²SCAN+rVV10, touch or overlap only slightly, and that functional can close a real gap."]}, "run_times": {"this_property": ["Choice of a supercell: 3 s on 16 vCPUs (AMD EPYC).", "r²SCAN+rVV10 single point, 9 runs: from 30 s (8 atoms, 576 k-points) to 10 min (48 atoms, 96 k-points, spin-polarised) on 16 vCPUs (AMD EPYC), summing to 27 min.", "r²SCAN+rVV10 relaxation in a fixed cell, 9 runs (48 atoms, 15 k-points): from 44 s (4 steps) to 3.0 min (spin-polarised, 5 steps) on 16 vCPUs (AMD EPYC), summing to 15 min.", "Together these used 11 vCPU-hours.", "Its runs, timed or not, include those on the perfect crystal, but not any shared ones behind its elements' energies and its competing phases."]}}